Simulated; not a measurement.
{"formula": "ThMo6S8", "space_group": "R-3", "property": "orbital make-up of the electronic states", "method": {"name": "r²SCAN, with Löwdin's projections of the states", "program": "our DFT code", "known_error": "In our tests on 61 crystals, our DFT code and VASP agreed within 0.05 eV on a centre and 1 point on a share nine times in ten, but another choice of orbitals often changes a share by 10 to 60% of itself, and typically moves a centre by 0.1 eV, or by 0.3 for an early metal's d and 0.7 for a metal's p."}, "notes": ["Our DFT code projects the states on free atoms' orbitals, made orthogonal by Löwdin's method, and our own script averages over energy, so counts and shares are approximate.", "A shell's centre is the mean energy of the middle 80% of its filled states, over all its element's atoms, and its marks are the means around their 10% and 90% points. Its count includes its share of the bonds, so a formally empty shell has one too.", "The shares of the highest filled and the lowest empty state are means over any states that are degenerate with them. Those within 0.3 eV can differ, since a flatter band nearby can outweigh that state.", "In reality the 5f states of Th are much changed by spin–orbit coupling and by correlation, which are left out, so their figures are only a rough guide.", "The rest of the states lies in shells that aren't named, such as most elements' outer s, or in no orbital, as between the atoms. Most metals' empty p shells aren't projected on, so their neighbours' counts and shares take in part of that weight.", "The d shell of Th is wide enough to take in part of the neighbours' states, so its weight in the filled states can be too high.", "The f shell of Th is empty in the free atom, so its count is mixed in from other states, and its weight in the filled states depends much on the projection.", "r²SCAN puts the empty f levels of Th too low, so their share of the lowest empty states can be too high.", "These states are calculated without spin–orbit coupling, which would split Th 5f and Th 6d."], "values": {"filled_shells": {"Th 6d": {"electrons_per_atom": 2.2, "centre_eV": null, "lower_mark_eV": null, "upper_mark_eV": -0.9}, "Th 5f": {"electrons_per_atom": 0.7, "centre_eV": -2.5, "lower_mark_eV": -4.9, "upper_mark_eV": -0.4}, "Mo 4d": {"electrons_per_atom": 5.2, "centre_eV": -2.65, "lower_mark_eV": -6.9, "upper_mark_eV": -0.6}, "S 3p": {"electrons_per_atom": 4.5, "centre_eV": -4.11, "lower_mark_eV": -6.0, "upper_mark_eV": -1.7}}, "shares_within_0.3_eV_of_the_valence_band_top_percent": {"Mo 4d": 67, "S 3p": 23, "Th 5f": 3, "Th 6d": 3, "the rest": 4}, "shares_within_0.3_eV_of_the_conduction_band_bottom_percent": {"Mo 4d": 56, "Th 6d": 24, "Th 5f": 7, "S 3p": 5, "the rest": 7}, "shares_of_the_highest_filled_state_percent": {"Mo 4d": 64, "S 3p": 25, "Th 5f": 6, "Th 6d": 2, "the rest": 4}, "shares_of_the_lowest_empty_state_percent": {"Mo 4d": 50, "Th 6d": 40, "S 3p": 3, "the rest": 6}}, "structure": {"cell": {"a": 9.124, "c": 11.459}, "sites": [["Th", "3a", 0, 0, 0], ["Mo", "18f", 0.0175, 0.1754, 0.4041], ["S", "6c", 0, 0, 0.2417], ["S", "18f", 0.0027, 0.6231, 0.7488]], "relaxed_in": "r²SCAN", "starting_structure": "a calculated one from the Open Quantum Materials Database"}, "ground_state": {"method": "r²SCAN", "program": "our DFT code", "energy_above_hull_meV_per_atom": 0, "magnetic_order": "none"}, "notes_on_the_results": {"notes": ["Part of Th 6d lies far down, among the s bands, which pull its lower mark down to −13.6 eV, and can pull its centre too, which comes out at −5.21 eV, so neither is given as a value.", "Energies are from the valence-band top, and states are counted down to −12 eV, or −17 for Th 6d, Mo 4d and S 3p. A shell may have gaps between its marks, so its centre is a mean and needn't be a level. Weight in a distant band can pull a mark far out, and the centre too.", "The remaining notes are on the crystal's structure and ground state.", "At its size, the gap in r²SCAN is typically 20 to 40% too narrow, by our tests, and can be under half the real one."]}, "run_times": {"this_property": ["Our DFT code, r²SCAN single point with density of states (15 atoms, 4×4×4 k-mesh, 9×9×9 k-mesh for the density of states): 37 s on 16 vCPUs (Intel Xeon)."]}}